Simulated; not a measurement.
{"formula": "Sr2Au4SnSi3", "space_group": "P-4m2", "property": "Mössbauer parameters", "of": {"nucleus": "119Sn"}, "method": {"name": "r²SCAN", "program": "dft", "known_error": "In our tests its isomer shifts missed 27 measured ones by 0.12 mm/s on average, and its splittings were typically a quarter off, and too large for tin(II)."}, "notes": ["The parameters are for atoms at rest. Velocities are for the γ ray of 23.87 keV. The splitting has the sign of eQVzz, for the excited level's tabulated quadrupole moment Q of −132 mb (Stone, IAEA, INDC(NDS)-0833, 2021).", "The isomer shift is against CaSnO₃ or SnO₂, from the density at the nucleus by a straight line that is fitted to the measured shifts of 27 sites. How well it ranks similar crystals hasn't been tested.", "Spin–orbit coupling is left out, which can move the gradients at and beside Au and Sn. In our tests it moved some heavy elements' by next to nothing, and Bi's in Bi₂Se₃ by over half."], "values": {"sites": {"Sn": {"isomer_shift_mm_per_s": 2.08, "quadrupole_splitting_mm_per_s": 1.15, "Vzz_1e21_V_per_m2": -13.9, "asymmetry": 0, "Vzz_axis": "along c"}}}, "structure": {"cell": {"a": 4.433, "c": 10.795}, "sites": [["Sr", "2g", 0, 0.5, 0.2385], ["Au", "1a", 0, 0, 0], ["Au", "1b", 0.5, 0.5, 0], ["Au", "2g", 0, 0.5, 0.6504], ["Sn", "1c", 0.5, 0.5, 0.5], ["Si", "1d", 0, 0, 0.5], ["Si", "2g", 0, 0.5, 0.8769]], "relaxed_in": "r²SCAN", "starting_structure": "a calculated one from the Alexandria database"}, "ground_state": {"method": "r²SCAN", "program": "dft", "energy_above_hull_meV_per_atom": 44, "magnetic_order": "none"}, "notes_on_the_results": {"notes": ["By Löwdin's projections, Sn's valence shell holds 1.47 s and 2.78 p electrons, of which the p orbital along the axis of Vzz holds 1.08 electrons, and the two across it 0.85 each on average. These counts move charge from anions to cations, so they compare only between sites with like neighbours, and to about 0.03 electron. In our tests such counts followed large changes of a gradient, but not always those of about 10%. In a few test crystals an s electron was worth about +3.6 mm/s of shift, and a p electron −0.4."]}, "run_times": {"this_property": ["r²SCAN single point with electric field gradients (10 atoms, 1,960 k-points): 23 s on 16 vCPUs (AMD EPYC).", "r²SCAN single point with electric field gradients (10 atoms, 864 k-points): 36 s on 4 vCPUs (AMD EPYC).", "r²SCAN single point (10 atoms, 384 k-points): 20 s on 4 vCPUs (AMD EPYC).", "Together these used 9.9 vCPU-minutes."]}}